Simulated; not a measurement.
{"formula": "MgZn3S4", "space_group": "P-43m", "property": "Seebeck coefficient against doping and temperature", "of": {"carriers": "holes"}, "method": {"name": "Boltzmann equation at a constant relaxation time, on r²SCAN's bands with spin–orbit coupling", "program": "The DFT code and BoltzTraP2 26.3.1"}, "notes": ["BoltzTraP2 interpolated the bands from 105 k-points that symmetry leaves distinct, and misses further points near the edges by about 1 meV.", "Each mass is that of one parabolic band with as many holes and the same conductivity or Seebeck coefficient.", "While one sign of carrier conducts, the coefficient depends on how the relaxation time changes with energy, and not on its length. The second set of values has scattering in proportion to the density of states, which in doped crystals missed measurements by more, nearly always falling short, and sometimes had the wrong sign.", "Doping only moves the Fermi level in the static crystal's bands, which is crude at 10²¹ per cm³. Phonon drag and polarons are left out, and whether the crystal can be so doped or so heated isn't calculated.", "The remaining notes are on the crystal's structure and ground state.", "The gap in r²SCAN is typically 20 to 30% too narrow, by our tests."], "caution": "Some of these results are doubtful; see the notes after them.", "values": {"net_doping_per_cm3": [1e+18, 1e+19, 1e+20, 1e+21], "seebeck_coefficient_microvolt_per_K": {"300 K": [607, 410, 225, 79], "600 K": [710, 512, 317, 140], "900 K": [765, 567, 370, 183]}, "seebeck_coefficient_with_scattering_by_density_of_states_microvolt_per_K": {"300 K": [524, 329, 159, 53], "600 K": [644, 446, 256, 100], "900 K": [705, 507, 312, 136]}, "conductivity_over_relaxation_time_1e18_per_ohm_m_s": {"300 K": [0.027, 0.27, 2.7, 28], "600 K": [0.027, 0.27, 2.7, 27], "900 K": [0.027, 0.27, 2.7, 27]}, "fermi_level_below_the_valence_band_top_eV": {"300 K": [-0.11, -0.05, 0.02, 0.15], "600 K": [-0.28, -0.16, -0.04, 0.13], "900 K": [-0.48, -0.3, -0.12, 0.1]}, "conductivity_mass_in_electron_masses": {"300 K": [1.1, 1.1, 1.1, 1.0], "600 K": [1.0, 1.0, 1.0, 1.0], "900 K": [1.0, 1.0, 1.0, 1.1]}, "seebeck_mass_in_electron_masses": {"300 K": [2.4, 2.4, 2.6, 2.8], "600 K": [2.7, 2.7, 2.7, 2.8], "900 K": [2.7, 2.7, 2.7, 2.8]}, "highest_power_factor_over_relaxation_time_1e10_W_per_m_K2_s": {"300 K": 19, "600 K": 53, "900 K": 90}, "doping_at_that_power_factor_per_cm3": {"300 K": 5e+20, "600 K": 1e+21, "900 K": 1e+21}, "seebeck_coefficient_at_that_power_factor_microvolt_per_K": {"300 K": 115, "600 K": 140, "900 K": 183}, "gap_of_these_bands_eV": 2.92}, "structure": {"cell": {"a": 5.458}, "sites": [["Mg", "1a", 0, 0, 0], ["Zn", "3c", 0, 0.5, 0.5], ["S", "4e", 0.2562, 0.2562, 0.2562]], "relaxed_in": "r²SCAN", "starting_structure": "a calculated one from the Materials Project"}, "ground_state": {"method": "r²SCAN", "program": "dft", "energy_above_hull_meV_per_atom": 19, "magnetic_order": "none"}, "notes_on_the_results": {"notes": ["The bands have a gap of 2.92 eV, against a gap of 2.94 eV without spin–orbit coupling.", "Within 0.3 eV of their top, the valence bands have maxima at Γ (one valley, shared by 2 bands) and at Γ (one valley, 0.06 eV lower).", "The highest power factor is sought among the dopings of 10¹⁷ to 10²¹ per cm³ that give the coefficient the carriers' own sign, and leave the Fermi level within 0.5 eV of the gap. At 600 and 900 K it is still rising at one of those limits."], "on_the_method": {"known_error": "In our only tests with gaps over 1 eV in r²SCAN, on three oxides and TiCoSb, whose gaps reach 2.2 eV, it fell short of all 14 measured coefficients, typically by a third."}}, "run_times": {"this_property": ["r²SCAN+SOC single point with band energies (8 atoms, 54 k-points, bands at 19 k-points): 18 s on 4 vCPUs (AMD EPYC).", "r²SCAN+SOC single point with band energies, 2 runs (8 atoms, 54 k-points): 13 s (bands at 53 k-points) and 15 s (bands at 57 k-points) on 16 vCPUs (AMD EPYC).", "BoltzTraP2, band interpolation and Boltzmann transport (8 atoms, 24 bands, 105 irreducible k-points): 5 s on 4 vCPUs (AMD EPYC).", "BoltzTraP2, band interpolation and search for valleys (8 atoms, 24 bands, 105 irreducible k-points): 2 s on 4 vCPUs (AMD EPYC).", "Together these used 9.1 vCPU-minutes."]}}